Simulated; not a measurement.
{"formula": "Bi2MnTe4", "space_group": "R-3m", "property": "the elastic constants, and the bulk, shear and Young's moduli", "method": {"name": "small strains, starting from the crystal as relaxed in MS2", "program": "VASP 6.6.1", "run_in": "MS2", "as_run": ["VASP strained the relaxed crystal, in MS2."], "by_quantity": ["bulk modulus: MS2, Hill's mean"], "in_general": "The cell is strained slightly along each independent direction, its atoms are relaxed, and the elastic constants are read from the stresses, in the ground state's own method and magnetic order. The moduli are Hill's means for a dense polycrystal at 0 K. They say how a perfect crystal gives at first, and nothing of when it yields or breaks. Our DFT code, VASP or ABINIT gives the forces and stresses, and our own scripts fit the constants to them. Outside our DFT code they also relax the atoms, and they correct VASP's stress for its cutoff."}, "notes": ["VASP strained the relaxed crystal, in MS2."], "caution": "Some of these results are doubtful; see the notes after them.", "structure": {"cell": {"a": 4.286, "c": 41.219}, "sites": [["Bi", "6c", 0, 0, 0.4213], ["Mn", "3a", 0, 0, 0], ["Te", "6c", 0, 0, 0.1302], ["Te", "6c", 0, 0, 0.2968]], "relaxed_in": "MS2", "starting_structure": "a measured one from the Crystallography Open Database"}, "values": {"bulk_modulus_in_GPa": 22, "shear_modulus_in_GPa": 17, "Young's_modulus_in_GPa": 40}, "notes_on_the_results": {"notes": ["Elastic constants in GPa (atoms relaxed under strains of about 1%, x along a and y in the plane of a and b, averaged over magnetic domains): C₁₁ = 64.4, C₁₂ = 18.4, C₁₃ = 12.3, C₃₃ = 20.2, C₄₄ = 17.1, C₁₄ = 6.5.", "A polycrystal, by Hill's mean: bulk modulus 22.3 GPa, shear modulus 16.5 GPa, Young's modulus 39.8 GPa, Poisson's ratio 0.20. The crystal is so anisotropic that the mean is only a rough guide, since Reuss's and Voigt's bounds put the bulk modulus between 18.5 and 26.1 GPa."]}, "run_times": {"this_calculation": ["The learned potential PET-OMat, finite-difference Hessian to precondition DFT's relaxation, 9 runs (14 atoms): 9 to 14 s each on 4 vCPUs, summing to 99 s.", "VASP, MS2 relaxation in a fixed cell for the elastic constants, 9 runs (14 atoms, 120 k-points, spin-polarised): from 30 min (2 steps) to 1.8 h (5 steps) on 32 vCPUs, summing to 8.4 h.", "VASP, MS2 single point for the elastic constants (14 atoms, 120 k-points, spin-polarised): 28 min on 16 vCPUs (AMD EPYC).", "Together these used 277 vCPU-hours."]}}